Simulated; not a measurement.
{"formula": "Na2LiPuBr6", "space_group": "R3", "property": "electric field gradients and quadrupole couplings", "method": {"name": "r²SCAN+U (U = 1 eV on Pu)", "program": "dft", "known_error": "In our tests on 74 crystals, none a known magnet or with a U, 83 quadrupole couplings lay typically 10% from the measured ones, but small ones can be far off, and in four salts with nearly degenerate d orbitals Fe's Mössbauer splittings were mostly 1.6 to 3 times too large."}, "notes": ["The gradients are for atoms at rest. Vzz is the tensor's principal value of largest size. A coupling is the size of eQVzz/h, for the isotope's tabulated quadrupole moment Q (Stone, IAEA, INDC(NDS)-0833, 2021). A site's number counts its element's sites in the structure's order.", "Spin–orbit coupling is left out, which can move the gradients at and beside Pu. In our tests it moved some heavy elements' by next to nothing, and Bi's in Bi₂Se₃ by over half.", "The remaining notes are on the crystal's structure and ground state.", "With spin–orbit coupling a gap in r²SCAN+U is usually too narrow, so it needn't be nearer the real one than the gap without.", "r²SCAN+U can choose the wrong magnetic order, or give one to a crystal that really has none."], "caution": "Some of these results are doubtful; see the notes after them.", "structure": {"cell": {"a": 7.278, "c": 19.702}, "sites": [["Na", "3a", 0, 0, 0], ["Na", "3a", 0, 0, 0.4962], ["Li", "3a", 0, 0, 0.1997], ["Pu", "3a", 0, 0, 0.6923], ["Br", "9b", 0.033, 0.6901, 0.267], ["Br", "9b", 0.0408, 0.3513, 0.7704]], "relaxed_in": "r²SCAN+U (U = 1 eV on Pu)", "starting_structure": "a calculated one from the Alexandria database"}, "values": {"sites": {"Na1": {"Vzz_1e21_V_per_m2": 0.073, "asymmetry": 0.23, "isotope": "23Na", "quadrupole_coupling_size_MHz": 0.183, "highest_NQR_line_MHz": 0.093}, "Na2": {"Vzz_1e21_V_per_m2": 0.26, "asymmetry": 0.05, "isotope": "23Na", "quadrupole_coupling_size_MHz": 0.644, "highest_NQR_line_MHz": 0.322}, "Li": {"Vzz_1e21_V_per_m2": 0.007, "asymmetry": 0.96, "isotope": "7Li", "quadrupole_coupling_size_MHz": 0.0069, "highest_NQR_line_MHz": 0.0039}, "Pu": {"Vzz_1e21_V_per_m2": null}, "Br1": {"Vzz_1e21_V_per_m2": 9.24, "asymmetry": 0.69, "isotope": "79Br", "quadrupole_coupling_size_MHz": 69.0, "highest_NQR_line_MHz": 37.1}, "Br2": {"Vzz_1e21_V_per_m2": 8.78, "asymmetry": 0.62, "Vzz_axis": "towards a neighbouring Pu", "isotope": "79Br", "quadrupole_coupling_size_MHz": 65.5, "highest_NQR_line_MHz": 34.8}}}, "ground_state": {"method": "r²SCAN+U", "program": "dft", "energy_above_hull_meV_per_atom": 18, "magnetic_order": "ferromagnetic", "kind_of_order_is_decided_in_this_method": false}, "notes_on_the_results": {"notes": ["In 10²¹ V/m², Vzz comes out as +5.35 (asymmetry 0.54) at Pu. That isn't given as a value, since the f shell may be partly filled, and this calculation can't be relied on for which of its orbitals are filled.", "By Löwdin's projections, Br1's p orbital along the axis of Vzz holds 1.78 electrons, and the two across it 1.88 each on average; Br2's p orbital along the axis of Vzz holds 1.78 electrons, and the two across it 1.87 each on average. These counts move charge from anions to cations, so they compare only between sites with like neighbours, and to about 0.03 electron. In our tests an imbalance of under 0.2 electron followed the gradient poorly.", "The gradients are those of the magnetic state, whose order, uneven filling of the orbitals or slight distortion can give a site a gradient or an asymmetry that the structure's symmetry forbids. Where it makes a site's atoms differ, the largest is given. Vzz runs from +7.30 to +9.24 at Br1 and from +6.76 to +8.78 at Br2. An NQR line leaves out the hyperfine field of that order, which would split it.", "Where the asymmetry is near 1, Vzz's sign and axis say little.", "The remaining notes are on the crystal's structure and ground state.", "The ground state's moments on plutonium are the spins alone, without the orbital moments that spin–orbit coupling brings. The real moments on plutonium, and their order, may be quite different, or they may vanish.", "The magnetic order is undecided, since the lowest states are too close to rank with confidence. The spins lie 7.3 Å or more apart and hardly couple, so they would be paramagnetic at all but the lowest temperatures.", "An order of the f orbitals strains the crystal by up to 0.2% and shifts atoms by up to 0.01 Å, which is averaged out in the structure that is given.", "The electrons with a U may settle in several states, and this is the lowest that a search found in this cell."]}, "run_times": {"this_property": ["r²SCAN+U single point with electric field gradients (10 atoms, 144 k-points, spin-polarised): 59 s on 16 vCPUs (AMD EPYC).", "r²SCAN+U single point (10 atoms, 144 k-points, spin-polarised): 2.2 min on 16 vCPUs (Intel Xeon).", "Together these used 51 vCPU-minutes."]}}